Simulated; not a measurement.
{"step": "IrO(hfac)* → Ir(hfac)* + O*", "abbreviations": {"hfac": "hexafluoroacetylacetonate, C5HO2F6"}, "face": "Ir(211)", "about": "Part of a network of reactions for the thermal atomic layer deposition of Ir on itself. The slab was cut from the crystal at rev-vdW-DF2's lattice (a = 3.859 Å), and is 8.5 Å thick, with its lowest 50% of atoms held. It has (111) terraces three atoms wide, between (100) steps. In rev-vdW-DF2's tests of this slab with Cl, CO and an adatom, a finer k-mesh than the energies' moved an energy of adsorption by up to 0.008 eV (0.4%), a wider cell (where the site was the same) by 0.009 eV (0.5%), and more held layers by 0.02 eV (1.2%), where the percentages are of those energies' mean size.", "method": "Plane-wave PAW DFT in our DFT code. rev-vdW-DF2 made the structures and vibrations, from starts that learned potentials proposed, and r²SCAN+rVV10, optB88-vdW and RPBE are single points on those structures. optB88-vdW is close kin to rev-vdW-DF2, so their agreement shows little, and RPBE has no dispersion, so it binds large fragments too weakly. A star marks what is adsorbed. Each fragment is alone in its cell on a clean face, where a film that grows is crowded and rough. Energies are electronic, with no zero-point energy unless they say so. The slab is Ir120, with its lowest 60 atoms held, in a cell of 1.82 nm² by 27.5 Å, with a dipole correction. Its k-mesh is 2×2 shifted for structures and 2×2 shifted for energies, which are extrapolated from a Gaussian smearing of 0.2 eV. Each energy had a search for lower electronic states. rev-vdW-DF2's also tested for a magnet, and the other methods have spin only where it found one. Wavenumbers are with the slab held still, so by the reduced mass the stretch of a bond to one of its atoms is too low, by up to about half where that atom is much the lighter. Reactants and products are each at their lowest found, and apart, from runs that aren't among those timed here. Atoms count as bonded within 1.22 times the sum of their covalent radii plus 0.1 Å, and hollows of different stacking aren't told apart.", "search": "The learned potential PET-MAD began 18 scans and 40 guesses with the bonds half made, and refined the lowest, which it also tried at 24 other places. Another learned potential climbed from 32 copies of the lowest tops. DFT tried 4 of the lowest paths, and a lower one may exist. Moves between sites and conformers are taken to be faster than the step. One calculator jumped between all these structures, which is the likely cause of any warning on its trajectory's energy.", "known_errors": ["Against 15 barriers of small molecules on Ru, Rh, Ir and NiAl, derived from measurements (three are those of functionals that match molecular beams, one of them RPBE), the mean absolute error was 0.41 eV (46% of the mean size) in rev-vdW-DF2, 0.50 (55%) in r²SCAN+rVV10, 0.35 (39%) in optB88-vdW and 0.16 (18%) in RPBE. On average rev-vdW-DF2 put the 7 from the gas 0.56 eV (77%) too low, the 5 splittings on the surface 0.29 eV (31%) too low and the 3 recombinations 0.28 eV (22%) too high. In rev-vdW-DF2, 29 differences between them of over 0.2 eV (0.87 on average) were 58% off, and 86% had the right sign. So rev-vdW-DF2 missed our pass mark (0.2 eV and 25%, with differences under 50% off and 85% right in sign). RPBE met it. Trends between faces are barely tested. No measured case had a halogen, a precursor or a large ligand, or was on Mo or a silicide.", "In all 26 whole reactions that were checked against tabulated enthalpies (of metal halides, carbonyls and RuO₄), all four methods put the way from the gaseous precursor to the film too far uphill, by a mean 1.6 to 1.9 eV a molecule (47% to 57% of the mean size). Their spread doesn't show this error, and how it's shared among the steps is unknown.", "A random 162 steps were searched again on PET-MAD alone, about three times as hard and from another seed. In rev-vdW-DF2 its top was over 0.1 eV lower (about 14% of a typical barrier) in 24, and that much higher in 11. Only 10 of the lower ones were converged saddles that lead to the products, and those were at most 0.5 eV lower.", "As a test of the program alone, VASP made r²SCAN+rVV10 single points on the same structures for 1099 steps of smaller fragments without spin. Its barriers differed from our DFT code's by a mean 0.004 eV (0.6% of their mean size), and by at most 0.03."], "outcome": "The top is a saddle that was converged on DFT's forces, with a negative curvature along its mode. DFT relaxations from its two sides gave the structures before and after it. Those could stop at 0.05 eV/Å, so either may be a shelf and no true minimum.", "top_above_the_reactants_eV": {"rev-vdW-DF2": 0.67, "r²SCAN+rVV10": 0.64, "optB88-vdW": 0.73, "RPBE": 0.77, "range": "0.13 eV, 19% of their mean size (0.09 eV without RPBE)"}, "reaction_energy_eV": {"rev-vdW-DF2": -0.66, "r²SCAN+rVV10": -0.76, "optB88-vdW": -0.58, "RPBE": -0.69, "range": "0.18 eV, 27% of their mean size (0.18 eV without RPBE)", "signs": "agree"}, "rates": {"about": "By transition-state theory, at kT/h over the highest in free energy of the top and the two sides, with no tunnelling, diffusion or count of equivalent paths. Where two fragments meet, a constant is per site, and is to be multiplied by both coverages. The adsorbate's atoms vibrate harmonically on a rigid slab, with imaginary modes and those under 50 cm⁻¹ raised to that, which understates the entropy of what is loosely bound.", "°C": [200, 300, 400], "forward": {"rev-vdW-DF2_zero_point_change_to_the_top_eV": -0.01, "rev-vdW-DF2_prefactor_over_the_top_at_300_°C_per_s": "5.9e+11", "log10_rate_constant_per_s": {"rev-vdW-DF2": [4.8, 6.0, 6.8], "r²SCAN+rVV10": [5.1, 6.2, 7.0], "optB88-vdW": [4.1, 5.4, 6.4], "RPBE": [3.7, 5.1, 6.1], "range": [1.4, 1.1, 0.9], "range_without_RPBE": [1.0, 0.8, 0.6]}}, "backward": {"rev-vdW-DF2_zero_point_change_to_the_top_eV": -0.02, "rev-vdW-DF2_prefactor_over_the_top_at_300_°C_per_s": "4.7e+12", "log10_rate_constant_per_s": {"rev-vdW-DF2": [-1.2, 1.2, 2.9], "r²SCAN+rVV10": [-2.0, 0.6, 2.4], "optB88-vdW": [-1.1, 1.3, 3.0], "RPBE": [-2.7, 0.0, 1.9], "range": [1.6, 1.3, 1.1], "range_without_RPBE": [0.9, 0.7, 0.6]}}}, "in_rev-vdW-DF2": {"apart": {"IrO(hfac)*": "Ir to 5 Ir; O to 1 Ir (×2); C to 1 Ir (×2)", "Ir(hfac)*": "Ir to 5 Ir; C to 1 Ir (×3); O to 1 Ir", "O*": "O to 2 Ir"}, "along_the_path": {"before": {"eV_against_the_top_on_the_structures_mesh": -0.02, "parting_Ir1–O2_Å": 2.11, "bonded": "Ir to 5 Ir; O to 2 Ir; C to 1 Ir (×3); O to 1 Ir"}, "top": {"eV_against_the_top_on_the_structures_mesh": 0.0, "parting_Ir1–O2_Å": 2.35, "bonded": "Ir to 5 Ir; O to 2 Ir; C to 1 Ir (×3); O to 1 Ir"}, "after": {"eV_against_the_top_on_the_structures_mesh": -0.27, "parting_Ir1–O2_Å": 3.06, "bonded": "Ir to 5 Ir; O to 3 Ir; C to 1 Ir (×3); O to 1 Ir"}}, "at_the_top": {"bonds_to_the_slab_Å": {"Ir1–Ir(s)": [2.53, 2.63, 2.65, 2.67, 2.76], "O2–Ir(s)": [2.04, 2.09], "C4–Ir(s)": [2.16], "C5–Ir(s)": [2.19], "C7–Ir(s)": [2.12], "O8–Ir(s)": [2.05]}, "own_bonds_Å": {"Ir1–O2": 2.35, "Ir1–O3": 1.99, "O3–C4": 1.35, "C4–C5": 1.45, "C5–C7": 1.48, "C7–O8": 1.33, "C7–C9": 1.53, "C9–F10": 1.35, "C9–F11": 1.36, "C9–F12": 1.36, "C4–C13": 1.54, "C13–F14": 1.36, "C13–F15": 1.35, "C13–F16": 1.35}, "bader_charge_e": -1.27, "bader_charges_e": {"Ir1": 0.45, "O2": -0.77, "O3": -0.94, "C4": 0.56, "C5": -0.08, "C7": 0.6, "O8": -0.92, "C9": 1.75, "F10": -0.63, "F11": -0.61, "F12": -0.63, "C13": 1.75, "F14": -0.63, "F15": -0.64, "F16": -0.61}, "work_function_eV": {"clean": 5.53, "with_it": 5.77}, "d_band_centre_of_the_bonded_atoms_when_clean_eV": -2.11, "largest_move_of_a_slab_atom_Å": 0.25, "wavenumbers_cm-1": "134i 31 53 56 58 61 79 102 118 124 147 164 187 224 236 249 276 301 318 393 410 419 447 471 475 502 523 543 564 611 663 686 731 775 795 910 977 1032 1065 1072 1103 1107 1178 1211 1250 1312 1399 3057", "structure_Å": "Ir1 0.00 0.00 0.76; O2 2.23 -0.72 0.89; O3 -0.59 -0.79 2.49; C4 -1.87 -1.19 2.33; C5 -2.35 -2.55 2.14; H6 -3.40 -2.69 2.41; C7 -1.59 -3.82 2.12; O8 -0.30 -3.86 1.80; C9 -2.11 -4.91 3.06; F10 -1.45 -6.08 2.91; F11 -1.96 -4.52 4.35; F12 -3.44 -5.14 2.87; C13 -2.85 -0.27 3.09; F14 -2.65 1.04 2.80; F15 -4.15 -0.55 2.85; F16 -2.64 -0.42 4.42; Ir(s) -0.22 1.58 -1.34; Ir(s) 0.30 -1.16 -1.47; Ir(s) 2.17 0.66 -0.61; Ir(s) -2.43 1.10 0.03; Ir(s) -2.11 -1.55 0.21; Ir(s) 2.74 -2.03 -0.65; Ir(s) -1.32 -4.28 0.07"}}, "notes": ["Whatever has over nine atoms other than H is in a wider cell than the rest. Each energy is taken against its own cell's clean slab."], "run_times": ["a search for a fragment's poses with the learned potential PET-MAD (136 atoms): 1,498 s on 16 vCPUs (AMD EPYC).", "a search for a step's saddles with the learned potential PET-MAD (136 atoms): 1,364 s on 16 vCPUs (AMD EPYC).", "rev-vdW-DF2 search for a saddle and its ends in our DFT code, with the learned potential PET-MAD choosing the steps, 2 runs (136 atoms): 1,025 to 3,306 s each on 16 vCPUs (AMD EPYC).", "rev-vdW-DF2 relaxation of a slab in our DFT code (120 atoms): 117 s on 16 vCPUs (AMD EPYC).", "rev-vdW-DF2 single point on a slab in our DFT code, with a search for lower electronic states, 3 runs (120 to 136 atoms): 104 to 699 s each on 16 vCPUs (AMD EPYC).", "r²SCAN+rVV10 single point on a slab in our DFT code, with a search for lower electronic states, 2 runs (120 to 136 atoms): 311 to 711 s each on 16 vCPUs (AMD EPYC, Intel Xeon).", "optB88-vdW single point on a slab in our DFT code, with a search for lower electronic states, 2 runs (120 to 136 atoms): 104 to 120 s each on 16 vCPUs (AMD EPYC).", "RPBE single point on a slab in our DFT code, with a search for lower electronic states, 2 runs (120 to 136 atoms): 76 to 84 s each on 16 vCPUs (AMD EPYC).", "searches for saddles and their ends with a learned potential, and not DFT (136 atoms): 44 s on one shared H100.", "rev-vdW-DF2 force constants of an adsorbate by finite differences in our DFT code, 3 runs (136 atoms): 1,556 to 4,807 s each on 16 vCPUs (AMD EPYC, Intel Xeon)."]}